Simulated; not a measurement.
{"formula": "U2Mo3Si4", "space_group": "P2_1/c", "property": "electric field gradients and quadrupole couplings", "method": {"name": "r²SCAN", "program": "dft", "known_error": "In our tests on 74 crystals, none a known magnet or with a U, 83 quadrupole couplings lay typically 10% from the measured ones, but small ones can be far off, and in four salts with nearly degenerate d orbitals Fe's Mössbauer splittings were mostly 1.6 to 3 times too large."}, "notes": ["The gradients are for atoms at rest. Vzz is the tensor's principal value of largest size. A coupling is the size of eQVzz/h, for the isotope's tabulated quadrupole moment Q (Stone, IAEA, INDC(NDS)-0833, 2021). A site's number counts its element's sites in the structure's order.", "Spin–orbit coupling is left out, which can move the gradients at and beside U. In our tests it moved some heavy elements' by next to nothing, and Bi's in Bi₂Se₃ by over half.", "The gradients are those of the magnetic state, whose order, uneven filling of the orbitals or slight distortion can give a site a gradient or an asymmetry that the structure's symmetry forbids. Where it makes a site's atoms differ, the largest is given. An NQR line leaves out the hyperfine field of that order, which would split it.", "The remaining notes are on the crystal's structure and ground state.", "A partly filled 5f shell has several states in r²SCAN, and a calculation can end in one that is up to 0.1 eV per atom above the lowest, with another gap and another ranking of the magnetic orders. In our tests, r²SCAN's volumes for metals with moments on uranium ran from 4% too small to 7% too large.", "DFT can miss strong correlation in the 5f bands of uranium, so the real states at the Fermi level may be quite different.", "r²SCAN can give a metal moments that are too large, or that the real one lacks, and can choose the wrong order."], "caution": "Some of these results are doubtful; see the notes after them.", "values": {"sites": {"U": {"Vzz_1e21_V_per_m2": null}, "Mo1": {"Vzz_1e21_V_per_m2": -1.9, "asymmetry": 0.21, "Vzz_axis": "at 26° to its shortest bond (to Si)", "isotope": "95Mo", "quadrupole_coupling_size_MHz": 1.01, "highest_NQR_line_MHz": 0.301}, "Mo2": {"Vzz_1e21_V_per_m2": 5.16, "asymmetry": 0.5, "Vzz_axis": "at 56° to its shortest bond (to Si)", "isotope": "95Mo", "quadrupole_coupling_size_MHz": 2.75, "highest_NQR_line_MHz": 0.789}, "Si1": {"Vzz_1e21_V_per_m2": 2.58, "asymmetry": 0.23}, "Si2": {"Vzz_1e21_V_per_m2": 2.09, "asymmetry": 0.62}}}, "structure": {"cell": {"a": 6.901, "b": 6.935, "c": 6.729, "beta": 109.41}, "sites": [["U", "4e", 0.3116, 0.1659, 0.4412], ["Mo", "2a", 0, 0, 0], ["Mo", "4e", 0.2569, 0.6648, 0.2464], ["Si", "4e", 0.0036, 0.6332, 0.8689], ["Si", "4e", 0.4079, 0.5435, 0.6265]], "relaxed_in": "r²SCAN", "starting_structure": "a calculated one from the Materials Project"}, "ground_state": {"method": "r²SCAN", "program": "dft", "energy_above_hull_meV_per_atom": 0, "magnetic_order": "ferromagnetic"}, "notes_on_the_results": {"notes": ["In 10²¹ V/m², Vzz comes out as +19.0 (asymmetry 0.33) at U. That isn't given as a value, since the f shell may be partly filled, and this calculation can't be relied on for which of its orbitals are filled.", "By Löwdin's projections, Mo1's d orbitals hold 5.30 electrons, and dxy + dx²−y² − (dxz + dyz)/2 − dz² is −0.06, with z along the axis of Vzz; Mo2's d orbitals hold 5.42 electrons, and dxy + dx²−y² − (dxz + dyz)/2 − dz² is +0.07, with z along the axis of Vzz. These counts move charge from anions to cations, so they compare only between sites with like neighbours, and to about 0.03 electron. A positive imbalance makes Vzz more positive, but uneven p orbitals, which aren't counted, often outweigh it.", "At Si1 and Si2, a coarser mesh of k-points may change the gradient by up to a quarter, or by 0.04 × 10²¹ V/m² where it is small.", "The remaining notes are on the crystal's structure and ground state.", "The ground state's moments on uranium are the spins alone, without the orbital moments that spin–orbit coupling brings. The real moments on uranium, and their order, may be quite different, and in many such metals they vanish."]}, "run_times": {"this_property": ["r²SCAN single point with electric field gradients, 2 runs (18 atoms, spin-polarised): 2.5 min (280 k-points) and 5.4 min (630 k-points) on 16 vCPUs (AMD EPYC).", "r²SCAN single point (18 atoms, 320 k-points, spin-polarised): 2.9 min on 16 vCPUs (AMD EPYC).", "Together these used 2.9 vCPU-hours."]}}